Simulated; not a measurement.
{"formula": "Np2AsN2", "space_group": "P-3m1", "property": "orbital make-up of the electronic states", "method": {"name": "r²SCAN, with Löwdin's projections of the states", "program": "our DFT code", "known_error": "In our tests on 61 crystals, our DFT code and VASP agreed within 0.05 eV on a centre and 1 point on a share nine times in ten, but another choice of orbitals often changes a share by 10 to 60% of itself, and typically moves a centre by 0.1 eV, or by 0.3 for an early metal's d and 0.7 for a metal's p."}, "notes": ["Our DFT code projects the states on free atoms' orbitals, made orthogonal by Löwdin's method, and our own script averages over energy, so counts and shares are approximate.", "A shell's centre is the mean energy of the middle 80% of its filled states, over all its element's atoms, and its marks are the means around their 10% and 90% points. Its count includes its share of the bonds, so a formally empty shell has one too.", "What a shell has below the lowest energy that is counted, as in the 2s bands of N, O and F, is left out, so its count can be short.", "Energies are from the Fermi level, and states are counted down to −12 eV, or −17 for As 4s. A shell may have gaps between its marks, so its centre is a mean and needn't be a level. Weight in a distant band can pull a mark far out, and the centre too.", "In reality the 5f states of Np are much changed by spin–orbit coupling and by correlation, which are left out, so their figures are only a rough guide.", "Densities of states are of both spins, and are converged to about 5%, except beside narrow peaks and in dips. Those at the Fermi level are averaged over about 0.1 eV, so beside a steep edge they take in its tail.", "The rest of the states lies in shells that aren't named, such as most elements' outer s, or in no orbital, as between the atoms. Most metals' empty p shells aren't projected on, so their neighbours' counts and shares take in part of that weight.", "The d shell of Np is wide enough to take in part of the neighbours' states, so its weight in the filled states and at the Fermi level can be too high.", "The remaining notes are on the crystal's structure and ground state.", "A partly filled 5f shell has several states in r²SCAN, and a calculation can end in one that is up to 0.1 eV per atom above the lowest, with another gap and another ranking of the magnetic orders. In our tests, r²SCAN's volumes for metals with moments on uranium, plutonium or americium ran from 6% too small to 15% too large.", "The ground state's moments on neptunium are the spins alone, without the orbital moments that spin–orbit coupling brings. The real moments on neptunium, and their order, may be quite different, and in many such metals they vanish.", "DFT can miss strong correlation in the 5f bands of neptunium, so the real states at the Fermi level may be quite different.", "r²SCAN can give a metal moments that are too large, or that the real one lacks, and can choose the wrong order."], "caution": "The crystal's structure or ground state is in some doubt; see the notes after the results.", "structure": {"cell": {"a": 3.849, "c": 6.747}, "sites": [["Np", "2d", "1/3", "2/3", 0.2924], ["As", "1a", 0, 0, 0], ["N", "2d", "1/3", "2/3", 0.623]], "relaxed_in": "r²SCAN", "starting_structure": "a guess, made by putting other elements into another crystal's structure, and relaxing or resizing it with learned potentials"}, "values": {"filled_shells": {"Np 6d": {"electrons_per_atom": 1.9, "centre_eV": -3.52, "lower_mark_eV": -7.0, "upper_mark_eV": -1.3}, "Np 5f": {"electrons_per_atom": 3.8, "centre_eV": -1.25, "lower_mark_eV": -3.2, "upper_mark_eV": -0.3}, "As 4s": {"electrons_per_atom": 1.5, "centre_eV": -10.12, "lower_mark_eV": -10.5, "upper_mark_eV": -8.6}, "As 4p": {"electrons_per_atom": 3.4, "centre_eV": -1.99, "lower_mark_eV": -4.0, "upper_mark_eV": -0.9}, "N 2p": {"electrons_per_atom": 3.7, "centre_eV": -3.46, "lower_mark_eV": -4.6, "upper_mark_eV": -1.9}}, "states_at_the_fermi_level_per_eV_per_atom": 0.58, "mean_states_per_eV_per_atom_in_ranges_from_the_fermi_level": {"−1.5 to 0 eV": 0.93, "−0.3 to 0 eV": 0.56, "0 to 0.3 eV": 0.66, "0 to 1.5 eV": 1.26}, "shares_at_the_fermi_level_percent": {"Np 5f": 79, "Np 6d": 9, "As 4p": 7, "N 2p": 4, "the rest": 1}, "states_at_the_fermi_level_per_eV_per_atom_of_its_element": {"Np 6d": 0.13, "Np 5f": 1.15, "As 4s": 0.014, "As 4p": 0.19, "N 2p": 0.057}}, "ground_state": {"method": "r²SCAN", "program": "our DFT code", "energy_above_hull_meV_per_atom": 0, "magnetic_order": "ferromagnetic"}, "notes_on_the_results": {"notes": ["Within 1.5 eV of the Fermi level the density of states, per eV and atom and averaged over about 0.1 eV, is highest (2.85) at +1.45 eV. Within 1.5 eV of the Fermi level it is lowest (0.49) at −0.30 eV.", "The remaining notes are on the crystal's structure and ground state.", "A distortion to a lower symmetry strains the crystal by up to 0.6%, which is averaged out in the structure that is given."]}, "run_times": {"this_property": ["Our DFT code, r²SCAN single point with density of states (5 atoms, 726 k-points, 4,000-point k-mesh for the density of states, spin-polarised): 84 s on 16 vCPUs (Intel Xeon)."]}}